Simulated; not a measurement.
{"formula": "Bi4O7", "space_group": "P-1", "property": "point defect", "of": {"defect": "O vacancy", "site": ["O", "2i", 0.2861, 0.0463, 0.4372]}, "method": {"name": "DD-RSH-CAM supercell at one k-point, with the atoms held where r²SCAN left them after a search in PBEsol, and corrected for its size", "program": "VASP 6.6.1, with our DFT code for the band gap and the permittivities, and pydefect 0.10.1 for the correction", "known_error": "Seven anion vacancies' levels were 0.2 eV from measured ones on average."}, "notes": ["In our tests on nine oxides of Zn, Cd or main-group metals, DD-RSH-CAM's gap was always wider than the measured one, by 0.7 eV on average. So this gap may be too wide, and levels may lie nearer one edge or both than is given.", "The remaining notes are on the crystal's structure and ground state.", "The gap in r²SCAN is typically 20 to 30% too narrow, by our tests."], "caution": "Some of these results are doubtful; see the notes after them.", "values": {"host_band_gap_eV": 2.74, "stable_charges": null, "transition_levels": [{"charges": "+2/0", "above_valence_band_eV": null, "below_conduction_band_eV": null}, {"charges": "0/-2", "above_valence_band_eV": null, "below_conduction_band_eV": null}]}, "structure": {"cell": {"a": 6.768, "b": 7.008, "c": 7.817, "alpha": 72.69, "beta": 88.8, "gamma": 76.67}, "sites": [["Bi", "1a", 0, 0, 0], ["Bi", "1b", 0, 0, 0.5], ["Bi", "2i", 0.2631, 0.4889, 0.3807], ["Bi", "2i", 0.2739, 0.5193, 0.875], ["Bi", "2i", 0.4837, 0.0065, 0.7586], ["O", "2i", 0.1113, 0.9113, 0.7733], ["O", "2i", 0.1017, 0.6817, 0.535], ["O", "2i", 0.1063, 0.6836, 0.1304], ["O", "2i", 0.2861, 0.0463, 0.4372], ["O", "2i", 0.2844, 0.068, 0.0234], ["O", "2i", 0.4758, 0.3759, 0.6907], ["O", "2i", 0.4739, 0.3387, 0.132]], "relaxed_in": "r²SCAN", "starting_structure": "a measured one from the Crystallography Open Database"}, "ground_state": {"method": "r²SCAN", "program": "our DFT code", "energy_above_hull_meV_per_atom": 0, "magnetic_order": "none"}, "notes_on_the_results": {"notes": ["From another starting structure this defect rearranged the whole cell, so a lower form exists, its energies are upper limits, and its levels may be wrong.", "Charges from +2 to −2 were calculated, in a supercell of 66 atoms whose images lie 10.2 Å apart. There, at one mean-value k-point, away from Γ, VASP relaxed 17 defect structures with PBEsol, and then, with r²SCAN, the best at each charge that the defect held. A relaxation stops, often at its first step in the second functional, once it is predicted to gain under 4 meV more in the first or 8 meV in the second, and that gain is counted. One that runs out of steps may have up to 50 meV left. The size correction (after Kumagai and Oba) uses a static permittivity of 22 to 46 by axis. Of three sites it is on the one that is lowest at a charge of 0, by 0.24 and 0.51 eV in PBEsol. Its other charges were started only there, and on another site its levels may differ. Of the seven sites that O has, only three were calculated.", "VASP then ran DD-RSH-CAM on five of the defect's structures and on the perfect cell, with the atoms held. Those are the states that were stable in r²SCAN or might become so, and the hybrid hasn't tested any other charge. The valence-band top is the perfect cell's highest level, moved by r²SCAN's step from its k-point to the true top, and the gap of 2.7 eV is DD-RSH-CAM's by our DFT code. These values leave out spin–orbit coupling, which narrows the ground state's gap by 0.04 eV. DD-RSH-CAM's share of exact exchange falls from 100% at short range to 16% at long range, which is the inverse of the crystal's electronic permittivity, and is half way between at 0.4 Å.", "The study in r²SCAN has these doubts. At a charge of +2, but for the move of the valence-band top to HSE06's, holes are bound hardly more deeply than in the perfect crystal, if at all, and may lie on the host. So that charge isn't counted. At a charge of −2, but for the move of the conduction-band bottom to HSE06's, electrons are bound hardly more deeply than in the perfect crystal, if at all, and may lie on the host. So that charge isn't counted. A separate search, for the crystal's doping limits, found this defect lower, with a formation energy at the valence-band top of −2.63 eV at a charge of +4, though perhaps on another site. So a stable charge or a level may be missing or wrong here. Whether a charge more positive than 0 is stable isn't known, since that turns on an energy that this method can't give. Whether a charge more negative than 0 is stable isn't known, since that turns on an energy that this method can't give. The hybrid ran only on its structures, so a level beside a charge of +2 and −2 isn't settled here either.", "As the Fermi level rises through the gap, the defect's charge seems to go from +2 to 0, then −2. (+2/0) isn't settled, and came out 1.29 eV above the valence-band top and 1.45 eV below the conduction-band bottom. It takes more than one electron at once (negative U), and there the charge +1 lies 0.17 eV higher. (0/−2) isn't settled, and came out 1.75 eV above the valence-band top and 0.99 eV below the conduction-band bottom. It takes more than one electron at once (negative U), and there the charge −1 lies 0.31 eV higher.", "Counting from the valence-band top, the study from r²SCAN's energies, in HSE06's gap of 2.2 eV, has (+2/0) at 0.89 eV; (0/−2) at 1.40 eV. That puts (+2/0) 1.30 eV and (0/−2) 0.79 eV below HSE06's conduction-band bottom. Not all of that study's levels are settled.", "At a charge of 0, its 2 nearest Bi (at first 2.06 to 2.21 Å away) move by up to 0.2 Å outwards and 0.1 Å inwards. At a charge of −2, its 2 nearest Bi (at first 2.06 to 2.21 Å away) move by up to 0.2 Å outwards and 0.1 Å inwards. At a charge of +2, its 2 nearest Bi (at first 2.06 to 2.21 Å away) move about 0.2 Å outwards.", "At a charge of −1, DD-RSH-CAM leaves a force of 0.8 eV/Å, net of any in the perfect cell, on an atom of a localised state that misses being stable by 0.31 eV, so that state might gain up to some tenths of an eV by relaxing.", "The remark that a lower form exists rests on a run at a charge of −4, beyond the charges that were calculated here. So a further charge may be stable, but that doesn't show a lower form at any of these."]}, "run_times": {"this_property": ["Our DFT code, r²SCAN DFPT permittivity and Born charges with their ground state (22 atoms, 48 k-points, 48-point k-mesh for the density and further k-points of its own for the field's response): 41 s on 16 vCPUs (AMD EPYC).", "Our DFT code, RPA@r²SCAN dielectric matrix at one q-point with its ground state (22 atoms, 2 k-points, 1,435 empty bands, 150 eV screening cutoff): 38 s on 16 vCPUs (AMD EPYC).", "Our DFT code, DD-RSH-CAM single point (22 atoms, 36 k-points): 4.3 min on 16 vCPUs (AMD EPYC).", "Our DFT code, DD-RSH-CAM's screened stand-in single point with band energies (22 atoms, 36 k-points, bands at 5 k-points): 4.3 min on 16 vCPUs (AMD EPYC).", "Our DFT code, r²SCAN single point (22 atoms, 36 k-points): 19 s on 4 vCPUs (Intel Xeon Platinum 8488C).", "Our DFT code, HSE06 single point with band energies (22 atoms, 36 k-points, bands at 5 k-points): 4.5 min on 16 vCPUs (AMD EPYC).", "Our DFT code, r²SCAN single point with band energies (22 atoms, 60 k-points, bands at 4 k-points): 7 s on 16 vCPUs (AMD EPYC).", "Our DFT code, r²SCAN DFPT Γ-point phonons, permittivity and Born charges with their ground state (22 atoms, 48 k-points, 48-point k-mesh for the density and further k-points of its own for the field's response): 3.1 min on 16 vCPUs (AMD EPYC).", "pydefect, finite-size charge corrections, 20 runs: 2 s each on 4 vCPUs (Intel Xeon), summing to 40 s.", "Its runs, timed or not, include those on the perfect crystal, and the semilocal search for the defect's structures."]}}